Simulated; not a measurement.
{"formula": "C8H12Ag2N4O6S", "space_group": "C2/c", "property": "electric field gradients and quadrupole couplings", "method": {"name": "r²SCAN+rVV10", "program": "dft", "known_error": "In our tests on 74 crystals, 83 quadrupole couplings of various elements lay typically 10% from the measured ones, and within 25% four times in five, though small ones can be far off."}, "notes": ["The gradients are for atoms at rest. Vzz is the tensor's principal value of largest size. A coupling is the size of eQVzz/h, for the isotope's tabulated quadrupole moment Q (Stone, IAEA, INDC(NDS)-0833, 2021). A site's number counts its element's sites in the structure's order.", "Our tests had no ²H, and no ¹⁴N in a molecule. Where water or a CH₃, NH₃ or NH₄ group turns, a measured coupling is an average, and can be far smaller.", "The remaining notes are on the crystal's structure and ground state.", "r²SCAN+rVV10 puts Cu's and Ag's filled d levels too high, so such a compound's gap is typically 0.6 to 1.1 eV too narrow, and can close."], "caution": "Some of these results are doubtful; see the notes after them.", "structure": {"cell": {"a": 11.177, "b": 8.682, "c": 13.687, "beta": 105.69}, "sites": [["Ag", "8f", 0.0829, 0.1418, 0.4987], ["C", "8f", 0.1026, 0.319, 0.9129], ["C", "8f", 0.113, 0.395, 0.0753], ["C", "8f", 0.201, 0.4155, 0.912], ["C", "8f", 0.2106, 0.4926, 0.0741], ["O", "8f", 0.0597, 0.0657, 0.1872], ["O", "8f", 0.0952, 0.2624, 0.3188], ["O", "8f", 0.1719, 0.7837, 0.2144], ["N", "8f", 0.0595, 0.3078, 0.9948], ["N", "8f", 0.2446, 0.0015, 0.507], ["H", "8f", 0.0589, 0.2493, 0.8475], ["H", "8f", 0.0768, 0.3866, 0.141], ["H", "8f", 0.1396, 0.1113, 0.7119], ["H", "8f", 0.2381, 0.4197, 0.8468], ["H", "8f", 0.2561, 0.2092, 0.7066], ["H", "8f", 0.2542, 0.4364, 0.6389], ["S", "4e", 0, 0.1635, 0.25]], "relaxed_in": "r²SCAN+rVV10", "starting_structure": "a measured one from the Crystallography Open Database"}, "values": {"sites": {"Ag": {"Vzz_1e21_V_per_m2": -19.3, "asymmetry": 0.72}, "C1": {"Vzz_1e21_V_per_m2": 3.19, "asymmetry": 0.89}, "C2": {"Vzz_1e21_V_per_m2": 3.13, "asymmetry": 0.88}, "C3": {"Vzz_1e21_V_per_m2": 3.31, "asymmetry": 0.88}, "C4": {"Vzz_1e21_V_per_m2": 3.28, "asymmetry": 0.87}, "O1": {"Vzz_1e21_V_per_m2": 13.4, "asymmetry": 0.11, "isotope": "17O", "quadrupole_coupling_size_MHz": 8.29, "highest_NQR_line_MHz": 2.48}, "O2": {"Vzz_1e21_V_per_m2": 13.3, "asymmetry": 0.09, "isotope": "17O", "quadrupole_coupling_size_MHz": 8.21, "highest_NQR_line_MHz": 2.46}, "O3": {"Vzz_1e21_V_per_m2": -13.0, "asymmetry": 0.9, "isotope": "17O", "quadrupole_coupling_size_MHz": 8.02, "highest_NQR_line_MHz": 2.15}, "N1": {"Vzz_1e21_V_per_m2": -7.42, "asymmetry": 0.48, "Vzz_axis": "at 59° to its shortest bond (to C)", "isotope": "14N", "quadrupole_coupling_size_MHz": 3.67, "highest_NQR_line_MHz": 3.19}, "N2": {"Vzz_1e21_V_per_m2": -7.22, "asymmetry": 0.47, "Vzz_axis": "at 59° to its shortest bond (to C)", "isotope": "14N", "quadrupole_coupling_size_MHz": 3.57, "highest_NQR_line_MHz": 3.1}, "H1": {"Vzz_1e21_V_per_m2": 2.82, "asymmetry": 0.06, "isotope": "2H", "quadrupole_coupling_size_MHz": 0.195, "highest_NQR_line_MHz": 0.149}, "H2": {"Vzz_1e21_V_per_m2": 2.71, "asymmetry": 0.07, "isotope": "2H", "quadrupole_coupling_size_MHz": 0.187, "highest_NQR_line_MHz": 0.144}, "H3": {"Vzz_1e21_V_per_m2": 3.53, "asymmetry": 0.12, "isotope": "2H", "quadrupole_coupling_size_MHz": 0.244, "highest_NQR_line_MHz": 0.19}, "H4": {"Vzz_1e21_V_per_m2": 2.75, "asymmetry": 0.06, "isotope": "2H", "quadrupole_coupling_size_MHz": 0.19, "highest_NQR_line_MHz": 0.145}, "H5": {"Vzz_1e21_V_per_m2": 3.56, "asymmetry": 0.12, "isotope": "2H", "quadrupole_coupling_size_MHz": 0.246, "highest_NQR_line_MHz": 0.192}, "H6": {"Vzz_1e21_V_per_m2": 2.75, "asymmetry": 0.07, "isotope": "2H", "quadrupole_coupling_size_MHz": 0.19, "highest_NQR_line_MHz": 0.146}, "S": {"Vzz_1e21_V_per_m2": 0.31, "asymmetry": 0.89, "isotope": "33S", "quadrupole_coupling_size_MHz": 0.52, "highest_NQR_line_MHz": 0.292}}}, "ground_state": {"method": "r²SCAN+rVV10", "program": "dft", "energy_above_hull_meV_per_atom": 245, "magnetic_order": "none"}, "notes_on_the_results": {"notes": ["By Löwdin's projections, N1's p orbital along the axis of Vzz holds 1.56 electrons, and the two across it 1.17 each on average; N2's p orbital along the axis of Vzz holds 1.56 electrons, and the two across it 1.17 each on average. These counts move charge from anions to cations, so they compare only between sites with like neighbours, and to about 0.03 electron. In our tests such counts followed large changes of a gradient, but not always those of about 10%.", "Where the asymmetry is near 1, Vzz's sign and axis say little.", "The remaining notes are on the crystal's structure and ground state.", "Its volume ends 5% smaller than in the measured structure from which it began. The calculation leaves out thermal and zero-point expansion."]}, "run_times": {"this_property": ["r²SCAN+rVV10 single point with electric field gradients (66 atoms, 72 k-points): 26 s on 16 vCPUs (AMD EPYC).", "r²SCAN+rVV10 single point (66 atoms, 72 k-points): 37 s on 16 vCPUs (AMD EPYC).", "Together these used 17 vCPU-minutes."]}}